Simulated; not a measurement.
{"formula": "PbCdOCl2", "space_group": "P2_1/c", "property": "effective masses", "method": {"name": "r²SCAN without spin–orbit coupling or phonons, as the bare bands' conductivity masses, averaged over each edge's carriers at 300 K", "program": "The DFT code and BoltzTraP2 26.3.1"}, "notes": ["A carrier's mass is the harmonic mean over directions.", "The distance to the next band is the least at one k-point, among the states within 0.1 eV of the edge.", "Spin–orbit coupling on its heavy atoms can change the masses markedly.", "Coordinates of k are in the reciprocal axes of the conventional cell.", "The remaining notes are on the crystal's structure and ground state.", "The gap in r²SCAN is typically 20 to 30% too narrow, by our tests.", "With spin–orbit coupling a gap in r²SCAN is usually too narrow, so it needn't be nearer the real one than the gap without."], "caution": "Some of these results are doubtful; see the notes after them.", "structure": {"cell": {"a": 6.37, "b": 12.135, "c": 5.972, "beta": 95.63}, "sites": [["Pb", "4e", 0.1719, 0.1444, 0.3228], ["Cd", "4e", 0.4676, 0.6514, 0.6263], ["O", "4e", 0.3518, 0.2456, 0.5933], ["Cl", "4e", 0.0892, 0.6565, 0.7091], ["Cl", "4e", 0.3792, 0.5389, 0.2353]], "relaxed_in": "r²SCAN", "starting_structure": "a calculated one from the Open Quantum Materials Database"}, "values": {"electron_mass_mₑ": 0.83, "electron_masses_by_direction_mₑ": {"at 2° from c": 0.58, "at 2° from the normal to the bc plane": 0.84, "along b": 1.4}, "electron_density_of_states_mass_mₑ": 0.86, "effective_density_of_conduction_states_at_300_K_per_cm3": 2e+19, "conduction_bottom_at": "zone-boundary point k = (0.5, 0, 0)", "distance_to_the_next_conduction_band_eV": 0.3, "hole_mass_mₑ": 3.2, "hole_masses_by_direction_mₑ": {"along b": 1.9, "at 2° from the normal to the bc plane": 3.9, "at 2° from c": 6.8}, "hole_density_of_states_mass_mₑ": 4.5, "effective_density_of_valence_states_at_300_K_per_cm3": 2.4e+20, "valence_top_at": "zone-boundary point k = (0.5, 0, 0)", "distance_to_the_next_valence_band_eV": 0.01}, "ground_state": {"method": "r²SCAN", "program": "dft", "energy_above_hull_meV_per_atom": 1, "magnetic_order": "none"}, "notes_on_the_results": {"on_the_method": {"known_error": "We have no test on bands as narrow as its holes', whose masses depend strongly on the functional, and whose real carriers often hop as small polarons."}}, "run_times": {"this_property": ["r²SCAN single point with band energies, 6 runs (20 atoms, 24 k-points): from 17 s (bands at 74 k-points) to 49 s (bands at 320 k-points) on 16 vCPUs (AMD EPYC), summing to 3.0 min.", "r²SCAN single point with band energies (20 atoms, 24 k-points, bands at 1 k-point): 16 s on 4 vCPUs (AMD EPYC).", "BoltzTraP2, band interpolation and Boltzmann transport (20 atoms, 7 bands, 622 irreducible k-points): 24 s on 4 vCPUs (AMD EPYC).", "Together these used 51 vCPU-minutes."]}}